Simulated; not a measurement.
{"solid": "VAl3", "about": "A crystal that was calculated as a possible film or rival in conductors' atomic layer deposition. It may be unstable, or no solid at these temperatures. It was relaxed from a database's structure, with no shaking. No other forms were searched, so this needn't be the lowest or the usual one.", "method": "Plane-wave PAW DFT, with no Hubbard U or spin–orbit coupling. rev-vdW-DF2 made the structures, and the other functionals are single points on those. Each energy had a search for lower electronic states, and is extrapolated to no smearing. optB88-vdW is close kin to rev-vdW-DF2, so their agreement shows little, and RPBE has no dispersion, which leaves layered and molecular crystals strained or unbound. Every functional's thermal terms come from rev-vdW-DF2's harmonic phonons (by phonopy), at a fixed volume, with no electronic, magnetic or configurational entropy. Melting, sublimation and other changes of phase are ignored.", "lab_check": "Against 26 measured enthalpies of formation of silicides and aluminides, the mean absolute error was 0.032 eV an atom (5.9% of the mean size) in rev-vdW-DF2, 0.046 (8.6%) in r²SCAN+rVV10, 0.049 (9.1%) in optB88-vdW and 0.026 (4.8%) in RPBE. In rev-vdW-DF2, 226 differences between them of over 0.1 eV an atom (0.29 on average) were 15% off, and 100% had the right sign. So rev-vdW-DF2 met our pass mark (0.07 eV an atom and 15%, with differences under 50% off and 85% right in sign). Other solids weren't checked.", "formation_in_eV_an_atom": {"from": "solid V and solid Al", "static_energy": {"rev-vdW-DF2": -0.282, "r²SCAN+rVV10": -0.336, "optB88-vdW": -0.286, "RPBE": -0.284}, "agreement_on_that": "The methods agree on the sign, and range over 0.05 eV an atom, or 18% of their mean.", "enthalpy_at_298_K": {"rev-vdW-DF2": -0.277, "r²SCAN+rVV10": -0.331, "optB88-vdW": -0.281, "RPBE": -0.279}, "free_energy_at_200_°C": {"rev-vdW-DF2": -0.24, "r²SCAN+rVV10": -0.294, "optB88-vdW": -0.244, "RPBE": -0.242}, "free_energy_at_300_°C": {"rev-vdW-DF2": -0.232, "r²SCAN+rVV10": -0.286, "optB88-vdW": -0.236, "RPBE": -0.234}, "free_energy_at_400_°C": {"rev-vdW-DF2": -0.224, "r²SCAN+rVV10": -0.278, "optB88-vdW": -0.228, "RPBE": -0.226}}, "in_rev-vdW-DF2": {"space_group": "I4/mmm (139)", "volume_in_Å³_an_atom": 14.62, "shortest_distances_in_Å": {"Al–Al": 2.655, "Al–V": 2.655}, "structure": {"cell": {"a_Å": 3.755, "b_Å": 3.755, "c_Å": 4.924, "alpha": 112.415, "beta": 112.415, "gamma": 90.0}, "fractional_positions": "Al 0.5000 0.5000 0.0000; Al 0.2500 0.7500 0.5000; Al 0.7500 0.2500 0.5000; V 0.0000 0.0000 0.0000"}, "phonons": {"atoms_in_the_supercell": 36, "highest_in_cm⁻¹_with_no_LO–TO_splitting": 421, "zero_point_energy_in_eV_an_atom": 0.05, "entropy_at_298_K_in_J/K_a_mole_of_formula_units": 85.4}}, "run_times": ["rev-vdW-DF2 relaxation of a crystal (4 atoms): 11 s on 16 vCPUs (Intel Xeon).", "rev-vdW-DF2 single point, with a search for lower electronic states (4 atoms): 8 s on 16 vCPUs (AMD EPYC).", "r²SCAN+rVV10 single point, with a search for lower electronic states (4 atoms): 46 s on 16 vCPUs (Intel Xeon).", "optB88-vdW single point, with a search for lower electronic states (4 atoms): 24 s on 16 vCPUs (Intel Xeon).", "RPBE single point, with a search for lower electronic states (4 atoms): 11 s on 16 vCPUs (AMD EPYC).", "rev-vdW-DF2 forces for phonopy's finite displacements, in the DFT code (36 atoms): 38 s on 16 vCPUs (Intel Xeon)."]}